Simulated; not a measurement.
{"formula": "K3B6O10Cl", "space_group": "R3m", "property": "relaxed structure and ground state", "method": {"name": "revPBE", "program": "dft", "in_general": "The crystal is relaxed with density functional theory in a plane-wave PAW code, using revPBE, a GGA functional, with spin. DFT starts from a learned potential's guess (PET-MAD or PET-OMat) where that lies near the starting structure, and from the starting structure too where the guess goes far. A few collinear magnetic orders are tried wherever a moment survives, and the relaxation keeps the starting symmetry unless such an order lowers it. All this is at 0 K, for perfectly ordered crystals, without zero-point energy, spin–orbit coupling, a Hubbard U or long-range dispersion forces."}, "values": {"volume_Å3_per_atom": 14.03, "density_g_per_cm3": 2.23, "formation_energy_eV_per_atom": -2.257, "band_gap_eV": 5.53, "least_direct_gap_eV": 5.53, "magnetic_order": "none"}, "structure": {"cell": {"a": 10.249, "c": 9.252}, "sites": [["K", "9b", 0.1552, 0.8448, 0], ["B", "9b", 0.1485, 0.8515, 0.5524], ["B", "9b", 0.2455, 0.7545, 0.3368], ["O", "3a", 0, 0, 0.6689], ["O", "9b", 0.2189, 0.7811, 0.487], ["O", "18c", 0.1016, 0.434, 0.2577], ["Cl", "3a", 0, 0, 0.1973]], "relaxed_in": "revPBE", "starting_structure": "a measured one from the Crystallography Open Database", "before_relaxation": {"space_group": "R3m", "cell": {"a": 10.062, "c": 8.836}, "sites": [["K", "9b", 0.1538, 0.8462, 0], ["B", "9b", 0.1508, 0.8492, 0.5546], ["B", "9b", 0.2459, 0.7541, 0.336], ["O", "3a", 0, 0, 0.6602], ["O", "9b", 0.2232, 0.7768, 0.4936], ["O", "18c", 0.0991, 0.4316, 0.2577], ["Cl", "3a", 0, 0, 0.2112]]}}, "measured": ["Measured at an unlisted temperature: a = 10.062 Å and c = 8.836 Å (Wu et al., Journal of the American Chemical Society, 2011; COD 4106144). The relaxed volume is 8.6% larger. In the measured cell, the relaxed fractional coordinates put every atom within 0.11 Å of its measured place."], "notes_on_the_results": {"notes": ["Relaxed K₃B₆O₁₀Cl: space group R3m, 20 atoms in the primitive cell, 14.03 Å³ per atom, 2.23 g/cm³", "Neighbours: K has 6 O (2 at 2.84, 2 at 2.88 and 2 at 2.98 Å) and 2 Cl at 3.30 and 3.40 Å. B1 has 3 O (2 at 1.38 and 1 at 1.39 Å). B2 has 4 O (1 at 1.47, 2 at 1.48 and 1 at 1.56 Å). O1 has 3 B at 1.56 Å. O2 and O3 have 2 B at 1.38 to 1.48 Å (126 to 135° apart) and 2 K at 2.84 to 2.98 Å. Cl has 6 K (3 at 3.30 and 3 at 3.40 Å). The shortest K–B distance is 3.23 Å.", "Formation energy: −2.257 eV per atom, from bcc K (space group Im-3m), α-rhombohedral B (space group R-3m), O₂ molecules and Cl₂ molecules.", "Magnetism: no moments survive from a start with parallel spins.", "Band gap (revPBE): 5.53 eV, direct, at Γ."]}, "run_times": {"this_calculation": ["revPBE single point, 2 runs (20 atoms): 11 s (54 k-points, spin-polarised) and 12 s (175 k-points) on 4 vCPUs (AMD EPYC).", "revPBE relaxation (20 atoms, 54 k-points, 8 steps): 12 s on 4 vCPUs (AMD EPYC).", "revPBE single point with band energies, 2 runs (20 atoms, 54 k-points): 6 s (bands at 3 k-points) and 11 s (bands at 39 k-points) on 4 vCPUs (AMD EPYC).", "Together these used 3.5 vCPU-minutes."]}}